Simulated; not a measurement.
{"formula": "NdCoSi2", "space_group": "Cmcm", "property": "barrier to an atom's migration", "of": {"atom": "Si", "mechanism": "vacancy", "path": "the easiest"}, "method": {"name": "r²SCAN in a supercell, on paths from nudged elastic bands in the learned potential PET-OMat", "program": "Our DFT code, with UPET 0.3.1 and ASE 3.30 for the paths", "known_error": ""}, "notes": ["The barrier is the least energy, above the lowest form of one isolated vacancy, at which the hops that were found join into an endless path. The energy to make the vacancy, its binding to other defects, and zero-point motion are left out.", "The supercell has 72 atoms and repeats every 10.3 Å, with the crystal's lattice held. The vacancy is neutral, since the crystal is a metal.", "The potential's own figures come from structures that the learned potential PET-OMat relaxed and DFT didn't. The potential was trained on PBE.", "Only hops between Si's own sites were tried, though in an alloy a path through another element's may be lower.", "An element's sites are numbered in the order in which the structure lists them.", "The search follows a limited number of forms and hops, and can miss a lower path.", "Fixed settings of the search for hops, unless a run says otherwise: BFGS relaxes the defect's forms to 0.015 eV/Å or for 150 steps, whichever comes first. Each hop is first relaxed halfway along, in up to 5 of the roomiest ways past the atoms in between. Only hops that may bear on a barrier, and a few more, get a band, by one of those ways. Another way gets one only if its middle lies below that band's top, so a lower way can be missed. A band starts with 5 to 9 images between its ends, and has springs of 1 eV/Å² and the improved tangent. FIRE moves it to 0.3 eV/Å or for 25 steps, and then, with its top image climbing and looser limits for the others, to 0.04 eV/Å or for 80 steps. A band that passes a resting place is split there. A top image that hasn't settled is then moved on its own, by BFGS. A hop is given up if its ends relax to other places, if over 0.12 eV/Å is left on its top image, or if an atom jumps over 2.2 Å between images. In a larger cell BFGS relaxes each form and saddle to 0.01 eV/Å or for 110 steps, with a saddle kept from moving along its unstable mode, or along its band if none is found. It counts as lost there if its fastest atom's distance to one of its 4 nearest neighbours changes by over 0.3 Å. Any band still running 120 minutes into the search is stopped, and so is any relaxation at 180 minutes.", "Fixed settings of the denser bands in PET-OMat: up to 12 hops that still have no saddle, and may decide the easiest path or the barrier that was asked for, get such bands from two starts, and keep the lower. Those have 7 to 35 images between their ends, whatever number the run has set, and springs of 5 eV/Å². FIRE moves them whole for up to 250 steps, and only then do their top images climb, by BFGS. They are given up 220 minutes into the search, and in this potential the search's other two limits on time are 180 minutes longer than usual.", "Fixed settings of DFT's correction of a hop: it takes up to 10 quasi-Newton steps, which start from the potential's force constants and move no atom over 0.2 Å. They end once the next is predicted to change the energy by under 0.02 eV, or 0.06 after the last that is allowed, and that change is added. A saddle whose first forces reach 0.15 eV/Å (rms) is also tested by a step off it, if any step is left.", "The remaining notes are on the crystal's structure and ground state.", "Nd is calculated as trivalent, with its 4f electrons held in the core, so their moment and levels are left out. Its PAW file is pslibrary's, regenerated with an added f projector that was set by agreement with VASP."], "caution": "Some of these results are doubtful; see the notes after them.", "structure": {"cell": {"a": 4.154, "b": 16.311, "c": 4.044}, "sites": [["Nd", "4c", 0, 0.1079, 0.25], ["Co", "4c", 0, 0.3183, 0.25], ["Si", "4c", 0, 0.4559, 0.25], ["Si", "4c", 0, 0.75, 0.25]], "relaxed_in": "r²SCAN", "starting_structure": "a calculated one from the Materials Project"}, "values": {"barrier_eV": 1.97, "path_crosses_the_crystal": "along c", "hops_calculated_in_DFT": [{"between": "Si1 and Si1", "length_Å": 2.48, "direction": "in the bc plane", "saddle_above_the_lowest_form_eV": 1.97}, {"between": "Si2 and Si2", "length_Å": 2.9, "direction": "along ⟨101⟩", "saddle_above_the_lowest_form_eV": 2.84}], "energy_above_the_lowest_form_eV": {"Si1": 0.0, "Si2": 0.95}, "neighbours_of_the_moving_atom": {"at_the_limiting_saddle": "4 Nd at 2.96 to 3.00 Å and 2 Co at 2.98 Å", "nearest_other_atom_there": "Si at 3.18 Å", "nearest_Nd_there_had_they_not_moved": "2.88 to 2.93 Å", "nearest_Nd_when_it_is_on_its_lattice_site": "6 at 3.08 to 3.23 Å"}, "by_the_learned_potential_alone": {"barrier_without_size_correction_eV": 1.51, "energies_along_the_limiting_hop_without_size_correction_eV": [0.0, 0.14, 0.66, 1.51, 0.71, 0.17, 0.01], "limiting_hop_bows_by_Å": 0.1}}, "ground_state": {"method": "r²SCAN", "program": "our DFT code", "energy_above_hull_meV_per_atom": 0, "magnetic_order_without_4f_moments": "none"}, "notes_on_the_results": {"notes": ["In PET-OMat the perfect supercell is slightly unstable: relaxed from small random shifts, its atoms end up to 0.20 Å from their sites, and its energy falls by 0.5 meV per atom, or 0.04 eV in all. The hops are those of the distorted supercell, with one of each kind standing for the rest.", "As the potential relaxes it in this supercell, without DFT, the vacancy is lowest at Si1. It is 0.57 eV higher at Si2.", "The barrier isn't corrected for the strain between the defect and its periodic copies, which is often worth 0.1 eV. The potential's correction, from a cell of 288 atoms (17.4 Å), wasn't applied, since the potential misses r²SCAN's energy for a form or saddle here by over 0.2 eV. The potential's own barrier is about the same in both cells, at 1.51 and 1.54 eV.", "On the potential's vacancy and saddle, r²SCAN found forces of 0.16 eV/Å (rms). Relaxing them in r²SCAN moved atoms by up to 0.24 Å. That took 6 steps for the vacancy and 3 steps for the saddle.", "Of 11 candidate hops, the potential has a finished band for 5. The search dropped 3 of the 11 beforehand, for lying over about 5 eV halfway or for sliding to another resting place. With no correction for the cell's size, it has the limiting hop's top at 1.51 eV. The lowest hops that this calculation left to the potential are one from Si1 to Si2, of 3.95 Å in the ab plane, with its top at 2.93 eV; one from Si1 to Si2, of 3.92 Å in the bc plane, at 3.22 eV; one from Si1 to Si1, of 4.04 Å along c, at 3.79 eV. Those with no finished band include one from Si2 to Si2, of 4.15 Å along a, whose roughly relaxed middle lies at 4.21 eV.", "No barrier is given for all three directions, since the lowest path that was found between Si's own sites needs a hop of 3.95 Å, while Co's lie 2.25 Å from them, so that a cycle of jumps through those, which isn't tried, may be lower.", "In the supercell the potential has 1.51 eV for the saddle that limits its own easiest path, and on the same structures, with no atom moved, a second potential, MACE-MPA-0, has 1.37 eV."]}, "run_times": {"this_property": ["The learned potential PET-OMat, relaxations and nudged elastic bands for a vacancy's hops, then single points of the smaller cell in MACE-MPA-0 (71 atoms, at least 5 paths, minima and saddles relaxed again with 287 atoms): 5.7 min on 16 vCPUs (AMD EPYC).", "The learned potential PET-OMat, finite-difference Hessian to precondition DFT's steps, 4 runs (71 atoms): 31 to 50 s each on 4 vCPUs, summing to 2.5 min.", "Our DFT code, r²SCAN single point, 19 runs (71 atoms, 48 k-points): 59 s to 5.8 min each on 16 vCPUs, summing to 52 min.", "Together these used 16 vCPU-hours."]}}